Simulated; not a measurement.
{"formula": "Ba2CaPd3O6", "space_group": "Fmmm", "property": "electric field gradients and quadrupole couplings", "method": {"name": "r²SCAN", "program": "dft", "known_error": "In our tests on 74 crystals, 83 quadrupole couplings of various elements lay typically 10% from the measured ones, and within 25% four times in five, though small ones can be far off."}, "notes": ["The gradients are for atoms at rest. Vzz is the tensor's principal value of largest size. A coupling is the size of eQVzz/h, for the isotope's tabulated quadrupole moment Q (Stone, IAEA, INDC(NDS)-0833, 2021). A site's number counts its element's sites in the structure's order.", "The remaining notes are on the crystal's structure and ground state.", "In our tests on compounds of Rh, Ir, Pd, Pt or Au with oxygen or a halogen, the gap in r²SCAN was typically 30 to 50% narrower than HSE06's, which may itself be too wide."], "caution": "Some of these results are doubtful; see the notes after them.", "structure": {"cell": {"a": 8.768, "b": 11.472, "c": 15.015}, "sites": [["Ba", "8f", 0.25, 0.25, 0.25], ["Ba", "8h", 0, 0.2319, 0], ["Ca", "8i", 0, 0, 0.3291], ["Pd", "8g", 0.3257, 0, 0], ["Pd", "16n", 0.1584, 0, 0.1516], ["O", "16m", 0, 0.1175, 0.1947], ["O", "32p", 0.1875, 0.1171, 0.3986]], "relaxed_in": "r²SCAN", "starting_structure": "a measured one from the Crystallography Open Database"}, "values": {"sites": {"Ba1": {"Vzz_1e21_V_per_m2": -5.51, "asymmetry": 0.1, "isotope": "137Ba", "quadrupole_coupling_size_MHz": 31.5, "highest_NQR_line_MHz": 15.8}, "Ba2": {"Vzz_1e21_V_per_m2": 1.56, "asymmetry": 0.59, "isotope": "137Ba", "quadrupole_coupling_size_MHz": 8.92, "highest_NQR_line_MHz": 4.71}, "Ca": {"Vzz_1e21_V_per_m2": -0.16, "asymmetry": 0.83, "isotope": "43Ca", "quadrupole_coupling_size_MHz": 0.158, "highest_NQR_line_MHz": 0.031}, "Pd1": {"Vzz_1e21_V_per_m2": null}, "Pd2": {"Vzz_1e21_V_per_m2": null}, "O1": {"Vzz_1e21_V_per_m2": -9.36, "asymmetry": 0.07, "Vzz_axis": "at 86° to its shortest bond (to Pd)", "isotope": "17O", "quadrupole_coupling_size_MHz": 5.79, "highest_NQR_line_MHz": 1.74}, "O2": {"Vzz_1e21_V_per_m2": -10.1, "asymmetry": 0.09, "Vzz_axis": "at 86° to its shortest bond (to Pd)", "isotope": "17O", "quadrupole_coupling_size_MHz": 6.27, "highest_NQR_line_MHz": 1.88}}}, "ground_state": {"method": "r²SCAN", "program": "dft", "energy_above_hull_meV_per_atom": 0, "magnetic_order": "none"}, "notes_on_the_results": {"notes": ["In 10²¹ V/m², Vzz comes out as −10.5 (asymmetry 0.62) at Pd1 and −8.88 (asymmetry 0.67) at Pd2. That isn't given as a value, since it's what is left of large parts that cancel, on which our codes have disagreed.", "By Löwdin's projections, O1's p orbital along the axis of Vzz holds 1.80 electrons, and the two across it 1.57 each on average; O2's p orbital along the axis of Vzz holds 1.81 electrons, and the two across it 1.57 each on average. These counts move charge from anions to cations, so they compare only between sites with like neighbours, and to about 0.03 electron. In our tests such counts followed large changes of a gradient, but not always those of about 10%.", "Where the asymmetry is near 1, Vzz's sign and axis say little."]}, "run_times": {"this_property": ["r²SCAN single point with electric field gradients (24 atoms, 5×5×5 k-mesh): 10 s on 16 vCPUs (AMD EPYC).", "r²SCAN single point (24 atoms, 5×5×5 k-mesh): 13 s on 16 vCPUs (AMD EPYC).", "Together these used 6.1 vCPU-minutes."]}}